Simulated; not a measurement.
{"formula": "La2Co2Ga", "space_group": "Immm", "property": "electric field gradients and quadrupole couplings", "method": {"name": "r²SCAN", "program": "dft", "known_error": "In our tests on 74 crystals, none a known magnet or with a U, 83 quadrupole couplings lay typically 10% from the measured ones, but small ones can be far off, and in four salts with nearly degenerate d orbitals Fe's Mössbauer splittings were mostly 1.6 to 3 times too large."}, "notes": ["The gradients are for atoms at rest. Vzz is the tensor's principal value of largest size. A coupling is the size of eQVzz/h, for the isotope's tabulated quadrupole moment Q (Stone, IAEA, INDC(NDS)-0833, 2021).", "The gradients are those of the magnetic state, whose order, uneven filling of the orbitals or slight distortion can give a site a gradient or an asymmetry that the structure's symmetry forbids. Where it makes a site's atoms differ, the largest is given. An NQR line leaves out the hyperfine field of that order, which would split it.", "The remaining notes are on the crystal's structure and ground state.", "r²SCAN puts the magnetic metals Cr, Fe and Co too low in energy beside many of their compounds, so one that has been made can seem unstable, most of all where that element is among its competing phases.", "r²SCAN can give a metal moments that are too large, or that the real one lacks, and can choose the wrong order."], "caution": "Some of these results are doubtful; see the notes after them.", "structure": {"cell": {"a": 4.21, "b": 5.775, "c": 8.6}, "sites": [["La", "4i", 0, 0, 0.3082], ["Co", "4g", 0, 0.2259, 0], ["Ga", "2b", 0, 0.5, 0.5]], "relaxed_in": "r²SCAN", "starting_structure": "a guess, made by putting other elements into another crystal's structure, and relaxing or resizing it with learned potentials"}, "values": {"sites": {"La": {"Vzz_1e21_V_per_m2": -6.25, "asymmetry": 0.23, "isotope": "139La", "quadrupole_coupling_size_MHz": 31.1, "highest_NQR_line_MHz": 6.64}, "Co": {"Vzz_1e21_V_per_m2": 4.3, "asymmetry": 0.68, "isotope": "59Co", "quadrupole_coupling_size_MHz": 43.6, "highest_NQR_line_MHz": 8.88}, "Ga": {"Vzz_1e21_V_per_m2": 8.18, "asymmetry": 0.52, "Vzz_axis": "along c", "isotope": "69Ga", "quadrupole_coupling_size_MHz": 33.8, "highest_NQR_line_MHz": 17.7}}}, "ground_state": {"method": "r²SCAN", "program": "dft", "energy_above_hull_meV_per_atom": 148, "magnetic_order": "antiferromagnetic"}, "notes_on_the_results": {"notes": ["By Löwdin's projections, Ga's p orbital along the axis of Vzz holds 0.76 electrons, and the two across it 0.88 each on average. These counts move charge from anions to cations, so they compare only between sites with like neighbours, and to about 0.03 electron. In our tests an imbalance of under 0.2 electron followed the gradient poorly.", "At La and Co, a coarser mesh of k-points may change the gradient by up to a quarter, or by 0.04 × 10²¹ V/m² where it is small.", "The remaining notes are on the crystal's structure and ground state.", "Another structure of this formula, one from Alexandria in space group C2/c, lies 30 meV per atom below the crystal.", "In its magnetic order, a distortion strains the crystal by up to 0.5% and shifts atoms by up to 0.01 Å, which is averaged out in the structure that is given."]}, "run_times": {"this_property": ["r²SCAN single point with electric field gradients, 2 runs (10 atoms, spin-polarised): 2.8 min (960 k-points) and 4.3 min (2,000 k-points) on 16 vCPUs (AMD EPYC).", "r²SCAN single point (10 atoms, 384 k-points, spin-polarised): 73 s on 16 vCPUs (AMD EPYC).", "Together these used 2.2 vCPU-hours."]}}